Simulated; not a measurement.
{"formula": "ZrTiCu2Sn4", "space_group": "P4mm", "property": "Mössbauer parameters", "of": {"nucleus": "119Sn"}, "method": {"name": "r²SCAN", "program": "dft", "known_error": "In our tests its isomer shifts missed 27 measured ones by 0.12 mm/s on average, and its splittings were typically a quarter off, and too large for tin(II)."}, "notes": ["The parameters are for atoms at rest. Velocities are for the γ ray of 23.87 keV. The splitting has the sign of eQVzz, for the excited level's tabulated quadrupole moment Q of −132 mb (Stone, IAEA, INDC(NDS)-0833, 2021). A site's number counts its element's sites in the structure's order.", "The isomer shift is against CaSnO₃ or SnO₂, from the density at the nucleus by a straight line that is fitted to the measured shifts of 27 sites. How well it ranks similar crystals hasn't been tested.", "Spin–orbit coupling is left out, which can move the gradients at and beside Sn. In our tests it moved some heavy elements' by next to nothing, and Bi's in Bi₂Se₃ by over half.", "The remaining notes are on the crystal's structure and ground state.", "r²SCAN puts grey tin, the reference for Sn, about 0.1 eV per atom too far below white tin, the metal (against the real difference in Mehl et al., arXiv:2010.07168). So a metal's formation energy can be about 0.1 eV too high for each Sn atom, as our fit to measured intermetallics also finds, with a wide scatter. That changes its energy above the hull only where elemental Sn is a competing phase."], "structure": {"cell": {"a": 4.123, "c": 9.112}, "sites": [["Zr", "1a", 0, 0, 0], ["Ti", "1b", 0.5, 0.5, 0.4994], ["Cu", "2c", 0.5, 0, 0.7414], ["Sn", "1a", 0, 0, 0.567], ["Sn", "1b", 0.5, 0.5, 0.9183], ["Sn", "2c", 0.5, 0, 0.2564]], "relaxed_in": "r²SCAN", "starting_structure": "a calculated one from the Open Quantum Materials Database"}, "values": {"sites": {"Sn1": {"isomer_shift_mm_per_s": 1.81, "quadrupole_splitting_mm_per_s": -1.12, "Vzz_1e21_V_per_m2": 13.6, "asymmetry": 0, "Vzz_axis": "along c"}, "Sn2": {"isomer_shift_mm_per_s": 1.78, "quadrupole_splitting_mm_per_s": -1.22, "Vzz_1e21_V_per_m2": 14.7, "asymmetry": 0, "Vzz_axis": "along c"}, "Sn3": {"isomer_shift_mm_per_s": 1.95, "quadrupole_splitting_mm_per_s": 1.0, "Vzz_1e21_V_per_m2": -12.0, "asymmetry": 0.05, "Vzz_axis": "along c"}}, "mean_isomer_shift_mm_per_s": 1.87}, "ground_state": {"method": "r²SCAN", "program": "dft", "energy_above_hull_meV_per_atom": 38, "magnetic_order": "none"}, "notes_on_the_results": {"notes": ["By Löwdin's projections, Sn1's valence shell holds 1.49 s and 3.18 p electrons, of which the p orbital along the axis of Vzz holds 0.95 electrons, and the two across it 1.11 each on average; Sn2's valence shell holds 1.43 s and 3.19 p electrons, of which the p orbital along the axis of Vzz holds 0.98 electrons, and the two across it 1.11 each on average; Sn3's valence shell holds 1.38 s and 2.76 p electrons, of which the p orbital along the axis of Vzz holds 1.06 electrons, and the two across it 0.85 each on average. These counts move charge from anions to cations, so they compare only between sites with like neighbours, and to about 0.03 electron. In our tests such counts followed large changes of a gradient, but not always those of about 10%. In a few test crystals an s electron was worth about +3.6 mm/s of shift, and a p electron −0.4."]}, "run_times": {"this_property": ["r²SCAN single point with electric field gradients (8 atoms, 2,560 k-points): 23 s on 16 vCPUs (AMD EPYC).", "r²SCAN single point with electric field gradients (8 atoms, 1,210 k-points): 44 s on 4 vCPUs (AMD EPYC).", "r²SCAN single point (8 atoms, 576 k-points): 40 s on 4 vCPUs (AMD EPYC).", "Together these used 12 vCPU-minutes."]}}